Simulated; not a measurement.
{"material": "amorphous Si₀.₆Ta₀.₄O₁.₈₉N₀.₂₁ on 4H-SiC", "family": "amorphous insulators on GaN and silicon carbide", "design": {"channel": "4H-SiC", "host": "Si", "guest": "Ta", "share": 0.4, "nitrogen": 0.1}, "what": "one periodic stack of amorphous Si₀.₆Ta₀.₄O₁.₈₉N₀.₂₁ and 4H-SiC(0001), with two interfaces", "formula": "Ta14C120H24N8O77Si141", "method": "Quenched from the melt with the learned potential PET-MAD, and partly relaxed in r²SCAN with the channel's inner planes held. The barriers use this stack's line-up, HSE06 edges for the channel, and dielectric-dependent PBE0 edges for the vibrating glass. The channel is two mirrored halves, whose backs are capped with hydrogen and face each other across a gap.", "check_against_measurements": {"summary": "Barriers for holes were compared with 18 photoemission values from three groups, mostly of simple oxides on GaN. A change of insulator within one group's values was 0.63 eV off, against 1.03 eV for predicting no change, but among the metal oxides alone it was hardly better than predicting no change. Barriers for electrons failed the same check (1.6 eV off, no better than no change), and oxynitrides, the interface's own dipole and the other properties are unchecked.", "properties": {"barrier for holes": {"bar": "missed, with an error in a change of 0.63 eV, where 0.5 was allowed and predicting no change gives 1.03", "least_change_taken_as_resolved": "0.65 eV"}}, "failed": {"barrier for electrons": "an error in a change of 1.63 eV, against a bar of 0.50 and 1.60 for predicting no change"}}, "known_limit": "Against 12 measured cases on GaN and SiC, ten of this method's conduction edges were within about 0.8 eV, as often high as low. MgO's was about 3 eV too low, and that of an oxide of Al and Ti 1.5 eV too high. So a change in the barrier for electrons between insulators was no better than predicting none.", "caveats": ["By our own rule, a cell is partly crystallised if its cations' strongest Bragg peak is over half a perfect crystal's. Glassy ones have 0.15 to 0.4 of it, and some lie between.", "The hybrid's gaps of these glasses can miss those of real films by about 2 eV either way. Silica's is 9.9 eV against a measured 8.9 (Afanas'ev and Stesmans, 2000), and MgO's barriers on GaN are 2.3 eV for holes and 0.1 for electrons, against a measured 1.2 and 2.8 (Supardan and colleagues, 2019)."], "against_photoemission": "This very pair wasn't compared. In the check's SiO₂ on 4H-SiC, the insulator's conduction edge over the channel's valence edge is 0.13 eV above one group's measured value, and the barrier for holes is 0.88 eV above one group's measured value. Nitrogen moves the valence edge, and this design may miss by another amount.", "quench_ps": 13.8, "partly_crystallised": false, "strongest_bragg_peak_of_the_cations": 0.232, "barriers_ev": {"electrons": 1.478, "holes": 1.685}, "r2scan_gap_at_one_k_point_ev": 2.778, "largest_force_left_ev_angstrom": 0.031, "structure_from_learned_potential": {"lattice_angstrom": [[9.228, 5.328, 0.0], [-9.228, 5.328, 0.0], [0.0, 0.0, 46.481]], "sites_fractional": [["Si", 0.9987, 0.499, 0.5901], ["Si", 0.1646, 0.8361, 0.5885], ["Si", 0.0007, 0.0028, 0.5872], ["Si", 0.1649, 0.3292, 0.5898], ["Si", 0.3259, 0.6594, 0.5926], ["Si", 0.3364, 0.1703, 0.5896], ["Si", 0.501, 0.497, 0.59], ["Si", 0.6627, 0.8376, 0.5905], ["Si", 0.4946, 0.9951, 0.5889], ["Si", 0.6744, 0.3383, 0.5902], ["Si", 0.8363, 0.6753, 0.5886], ["Si", 0.8372, 0.1666, 0.5886], ["C", 0.1651, 0.6665, 0.5774], ["C", 0.3328, 0.002, 0.5761], ["C", 0.1696, 0.1682, 0.5751], ["C", 0.3325, 0.4976, 0.5776], ["C", 0.4935, 0.8277, 0.5764], ["C", 0.5052, 0.3337, 0.5761], ["C", 0.665, 0.6693, 0.5774], ["C", 0.831, 0.9989, 0.5751], ["C", 0.6673, 0.1663, 0.5775], ["C", 0.8358, 0.5049, 0.5763], ["C", 0.0009, 0.8369, 0.574], ["C", 0.0015, 0.3352, 0.5757], ["Si", 0.1666, 0.6664, 0.5359], ["Si", 0.3331, 0.0005, 0.5354], ["Si", 0.1675, 0.1672, 0.535], ["Si", 0.3331, 0.4998, 0.5361], ["Si", 0.4982, 0.8314, 0.5357], ["Si", 0.5012, 0.3334, 0.5355], ["Si", 0.6661, 0.6674, 0.5359], ["Si", 0.8324, 0.9994, 0.535], ["Si", 0.6667, 0.1667, 0.5358], ["Si", 0.8338, 0.5009, 0.5354], ["Si", 0.0001, 0.834, 0.5344], ["Si", 0.0006, 0.3339, 0.5353], ["C", 0.1667, 0.5, 0.522], ["C", 0.3333, 0.8333, 0.522], ["C", 0.1667, 1.0, 0.522], ["C", 0.3333, 0.3333, 0.522], ["C", 0.5, 0.6667, 0.522], ["C", 0.5, 0.1667, 0.522], ["C", 0.6667, 0.5, 0.522], ["C", 0.8333, 0.8333, 0.522], ["C", 0.6667, 1.0, 0.522], ["C", 0.8333, 0.3333, 0.522], ["C", 0.0, 0.6667, 0.522], ["C", 0.0, 0.1667, 0.522], ["Si", 0.1667, 0.5, 0.4812], ["Si", 0.3333, 0.8333, 0.4812], ["Si", 0.1667, 1.0, 0.4812], ["Si", 0.3333, 0.3333, 0.4812], ["Si", 0.5, 0.6667, 0.4812], ["Si", 0.5, 0.1667, 0.4812], ["Si", 0.6667, 0.5, 0.4812], ["Si", 0.8333, 0.8333, 0.4812], ["Si", 0.6667, 1.0, 0.4812], ["Si", 0.8333, 0.3333, 0.4812], ["Si", 0.0, 0.6667, 0.4812], ["Si", 0.0, 0.1667, 0.4812], ["C", 0.1667, 0.6667, 0.4677], ["C", 0.3333, 0.0, 0.4677], ["C", 0.1667, 0.1667, 0.4677], ["C", 0.3333, 0.5, 0.4677], ["C", 0.5, 0.8333, 0.4677], ["C", 0.5, 0.3333, 0.4677], ["C", 0.6667, 0.6667, 0.4677], ["C", 0.8333, 0.0, 0.4677], ["C", 0.6667, 0.1667, 0.4677], ["C", 0.8333, 0.5, 0.4677], ["C", 0.0, 0.8333, 0.4677], ["C", 0.0, 0.3333, 0.4677], ["Si", 0.1667, 0.6667, 0.4271], ["Si", 0.3333, 0.0, 0.4271], ["Si", 0.1667, 0.1667, 0.4271], ["Si", 0.3333, 0.5, 0.4271], ["Si", 0.5, 0.8333, 0.4271], ["Si", 0.5, 0.3333, 0.4271], ["Si", 0.6667, 0.6667, 0.4271], ["Si", 0.8333, 0.0, 0.4271], ["Si", 0.6667, 0.1667, 0.4271], ["Si", 0.8333, 0.5, 0.4271], ["Si", 0.0, 0.8333, 0.4271], ["Si", 0.0, 0.3333, 0.4271], ["C", 1.0, 0.5, 0.4136], ["C", 0.1667, 0.8333, 0.4136], ["C", 0.0, 0.0, 0.4136], ["C", 0.1667, 0.3333, 0.4136], ["C", 0.3333, 0.6667, 0.4136], ["C", 0.3333, 0.1667, 0.4136], ["C", 0.5, 0.5, 0.4136], ["C", 0.6667, 0.8333, 0.4136], ["C", 0.5, 1.0, 0.4136], ["C", 0.6667, 0.3333, 0.4136], ["C", 0.8333, 0.6667, 0.4136], ["C", 0.8333, 0.1667, 0.4136], ["Si", 1.0, 0.5, 0.3729], ["Si", 0.1667, 0.8333, 0.3729], ["Si", 0.0, 0.0, 0.3729], ["Si", 0.1667, 0.3333, 0.3729], ["Si", 0.3333, 0.6667, 0.3729], ["Si", 0.3333, 0.1667, 0.3729], ["Si", 0.5, 0.5, 0.3729], ["Si", 0.6667, 0.8333, 0.3729], ["Si", 0.5, 1.0, 0.3729], ["Si", 0.6667, 0.3333, 0.3729], ["Si", 0.8333, 0.6667, 0.3729], ["Si", 0.8333, 0.1667, 0.3729], ["C", 0.1667, 0.6667, 0.3593], ["C", 0.3333, 0.0, 0.3593], ["C", 0.1667, 0.1667, 0.3593], ["C", 0.3333, 0.5, 0.3593], ["C", 0.5, 0.8333, 0.3593], ["C", 0.5, 0.3333, 0.3593], ["C", 0.6667, 0.6667, 0.3593], ["C", 0.8333, 0.0, 0.3593], ["C", 0.6667, 0.1667, 0.3593], ["C", 0.8333, 0.5, 0.3593], ["C", 0.0, 0.8333, 0.3593], ["C", 0.0, 0.3333, 0.3593], ["H", 0.1667, 0.6667, 0.3363], ["H", 0.3333, 0.0, 0.3363], ["H", 0.1667, 0.1667, 0.3363], ["H", 0.3333, 0.5, 0.3363], ["H", 0.5, 0.8333, 0.3363], ["H", 0.5, 0.3333, 0.3363], ["H", 0.6667, 0.6667, 0.3363], ["H", 0.8333, 0.0, 0.3363], ["H", 0.6667, 0.1667, 0.3363], ["H", 0.8333, 0.5, 0.3363], ["H", 0.0, 0.8333, 0.3363], ["H", 0.0, 0.3333, 0.3363], ["Si", 0.9959, 0.5, 0.9993], ["Si", 0.1648, 0.8362, 0.0], ["Si", 0.0045, 0.0057, 0.9995], ["Si", 0.1671, 0.3414, 0.997], ["Si", 0.3363, 0.6734, 1.0], ["Si", 0.3351, 0.1728, 0.9989], ["Si", 0.5067, 0.5069, 0.9994], ["Si", 0.6644, 0.8368, 0.0004], ["Si", 0.5012, 0.0037, 0.0025], ["Si", 0.6665, 0.3364, 0.0021], ["Si", 0.8381, 0.675, 0.0009], ["Si", 0.8328, 0.17, 0.0008], ["C", 0.1652, 0.6672, 0.0121], ["C", 0.3326, 0.0043, 0.013], ["C", 0.1691, 0.175, 0.012], ["C", 0.3353, 0.504, 0.0116], ["C", 0.5002, 0.8361, 0.0153], ["C", 0.5002, 0.3372, 0.0133], ["C", 0.6698, 0.673, 0.0136], ["C", 0.8344, 0.003, 0.0123], ["C", 0.6676, 0.17, 0.015], ["C", 0.8341, 0.5052, 0.0139], ["C", 0.0024, 0.8395, 0.0145], ["C", 0.0013, 0.3367, 0.0131], ["Si", 0.1661, 0.6664, 0.0537], ["Si", 0.3327, 0.0009, 0.0541], ["Si", 0.1672, 0.1686, 0.0535], ["Si", 0.3334, 0.5003, 0.0534], ["Si", 0.5, 0.8333, 0.055], ["Si", 0.4996, 0.3338, 0.0542], ["Si", 0.6671, 0.6678, 0.0543], ["Si", 0.8335, 0.0003, 0.0539], ["Si", 0.667, 0.1671, 0.055], ["Si", 0.8339, 0.5011, 0.0544], ["Si", 0.0004, 0.8345, 0.0545], ["Si", 0.0008, 0.3341, 0.0539], ["C", 0.1667, 0.5, 0.0676], ["C", 0.3333, 0.8333, 0.0676], ["C", 0.1667, 1.0, 0.0676], ["C", 0.3333, 0.3333, 0.0676], ["C", 0.5, 0.6667, 0.0676], ["C", 0.5, 0.1667, 0.0676], ["C", 0.6667, 0.5, 0.0676], ["C", 0.8333, 0.8333, 0.0676], ["C", 0.6667, 1.0, 0.0676], ["C", 0.8333, 0.3333, 0.0676], ["C", 0.0, 0.6667, 0.0676], ["C", 0.0, 0.1667, 0.0676], ["Si", 0.1667, 0.5, 0.1083], ["Si", 0.3333, 0.8333, 0.1083], ["Si", 0.1667, 1.0, 0.1083], ["Si", 0.3333, 0.3333, 0.1083], ["Si", 0.5, 0.6667, 0.1083], ["Si", 0.5, 0.1667, 0.1083], ["Si", 0.6667, 0.5, 0.1083], ["Si", 0.8333, 0.8333, 0.1083], ["Si", 0.6667, 1.0, 0.1083], ["Si", 0.8333, 0.3333, 0.1083], ["Si", 0.0, 0.6667, 0.1083], ["Si", 0.0, 0.1667, 0.1083], ["C", 0.1667, 0.6667, 0.1219], ["C", 0.3333, 0.0, 0.1219], ["C", 0.1667, 0.1667, 0.1219], ["C", 0.3333, 0.5, 0.1219], ["C", 0.5, 0.8333, 0.1219], ["C", 0.5, 0.3333, 0.1219], ["C", 0.6667, 0.6667, 0.1219], ["C", 0.8333, 0.0, 0.1219], ["C", 0.6667, 0.1667, 0.1219], ["C", 0.8333, 0.5, 0.1219], ["C", 0.0, 0.8333, 0.1219], ["C", 0.0, 0.3333, 0.1219], ["Si", 0.1667, 0.6667, 0.1625], ["Si", 0.3333, 0.0, 0.1625], ["Si", 0.1667, 0.1667, 0.1625], ["Si", 0.3333, 0.5, 0.1625], ["Si", 0.5, 0.8333, 0.1625], ["Si", 0.5, 0.3333, 0.1625], ["Si", 0.6667, 0.6667, 0.1625], ["Si", 0.8333, 0.0, 0.1625], ["Si", 0.6667, 0.1667, 0.1625], ["Si", 0.8333, 0.5, 0.1625], ["Si", 0.0, 0.8333, 0.1625], ["Si", 0.0, 0.3333, 0.1625], ["C", 1.0, 0.5, 0.1759], ["C", 0.1667, 0.8333, 0.1759], ["C", 0.0, 0.0, 0.1759], ["C", 0.1667, 0.3333, 0.1759], ["C", 0.3333, 0.6667, 0.1759], ["C", 0.3333, 0.1667, 0.1759], ["C", 0.5, 0.5, 0.1759], ["C", 0.6667, 0.8333, 0.1759], ["C", 0.5, 1.0, 0.1759], ["C", 0.6667, 0.3333, 0.1759], ["C", 0.8333, 0.6667, 0.1759], ["C", 0.8333, 0.1667, 0.1759], ["Si", 1.0, 0.5, 0.2167], ["Si", 0.1667, 0.8333, 0.2167], ["Si", 0.0, 0.0, 0.2167], ["Si", 0.1667, 0.3333, 0.2167], ["Si", 0.3333, 0.6667, 0.2167], ["Si", 0.3333, 0.1667, 0.2167], ["Si", 0.5, 0.5, 0.2167], ["Si", 0.6667, 0.8333, 0.2167], ["Si", 0.5, 1.0, 0.2167], ["Si", 0.6667, 0.3333, 0.2167], ["Si", 0.8333, 0.6667, 0.2167], ["Si", 0.8333, 0.1667, 0.2167], ["C", 0.1667, 0.6667, 0.2302], ["C", 0.3333, 0.0, 0.2302], ["C", 0.1667, 0.1667, 0.2302], ["C", 0.3333, 0.5, 0.2302], ["C", 0.5, 0.8333, 0.2302], ["C", 0.5, 0.3333, 0.2302], ["C", 0.6667, 0.6667, 0.2302], ["C", 0.8333, 0.0, 0.2302], ["C", 0.6667, 0.1667, 0.2302], ["C", 0.8333, 0.5, 0.2302], ["C", 0.0, 0.8333, 0.2302], ["C", 0.0, 0.3333, 0.2302], ["H", 0.1667, 0.6667, 0.2533], ["H", 0.3333, 0.0, 0.2533], ["H", 0.1667, 0.1667, 0.2533], ["H", 0.3333, 0.5, 0.2533], ["H", 0.5, 0.8333, 0.2533], ["H", 0.5, 0.3333, 0.2533], ["H", 0.6667, 0.6667, 0.2533], ["H", 0.8333, 0.0, 0.2533], ["H", 0.6667, 0.1667, 0.2533], ["H", 0.8333, 0.5, 0.2533], ["H", 0.0, 0.8333, 0.2533], ["H", 0.0, 0.3333, 0.2533], ["O", 0.1438, 0.8456, 0.6233], ["O", 0.2862, 0.222, 0.6816], ["O", 0.4914, 0.5269, 0.8635], ["O", 0.1344, 0.2374, 0.7231], ["O", 0.8266, 0.1862, 0.9655], ["O", 0.9792, 0.2457, 0.9077], ["Si", 0.0048, 0.8563, 0.6359], ["O", 0.357, 0.7008, 0.9648], ["O", 0.339, 0.842, 0.7437], ["O", 0.0171, 0.0068, 0.9646], ["Si", 0.8395, 0.7914, 0.8492], ["N", 0.6917, 0.5031, 0.9137], ["Ta", 0.8462, 0.2359, 0.878], ["O", 0.063, 0.6379, 0.7597], ["N", 0.8094, 0.6242, 0.8538], ["Si", 0.8106, 0.1196, 0.8142], ["Si", 0.5609, 0.9163, 0.6453], ["O", 0.862, 0.1654, 0.6234], ["Si", 0.8161, 0.3239, 0.9534], ["Ta", 0.1847, 0.9359, 0.8761], ["Ta", 0.0228, 0.8638, 0.9386], ["O", 0.9489, 0.962, 0.7433], ["O", 0.7881, 0.3966, 0.7657], ["O", 0.8213, 0.314, 0.6757], ["O", 0.689, 0.3073, 0.8718], ["O", 0.9847, 0.4822, 0.6257], ["O", 0.1434, 0.2971, 0.6248], ["O", 0.5832, 0.1284, 0.713], ["O", 0.4112, 0.3978, 0.7276], ["Si", 0.6485, 0.1871, 0.6814], ["O", 0.1987, 0.5606, 0.9073], ["O", 0.1459, 0.8321, 0.9653], ["O", 0.3503, 0.1885, 0.6249], ["O", 0.5429, 0.6633, 0.9123], ["O", 0.9289, 0.701, 0.7155], ["O", 0.4713, 0.5034, 0.6765], ["Ta", 0.677, 0.6361, 0.935], ["Si", 0.668, 0.2858, 0.789], ["Si", 0.5, 0.9234, 0.8866], ["O", 0.4786, 0.973, 0.6236], ["O", 0.342, 0.183, 0.9636], ["O", 0.0169, 0.8485, 0.67], ["Si", 0.9972, 0.1545, 0.6385], ["O", 0.5066, 0.9913, 0.9677], ["Ta", 0.3265, 0.3425, 0.8527], ["O", 0.0084, 0.9062, 0.8581], ["O", 0.2846, 0.5608, 0.7733], ["O", 0.1291, 0.4265, 0.6744], ["Si", 0.4981, 0.8486, 0.9527], ["Ta", 0.2204, 0.6257, 0.743], ["O", 0.8509, 0.1371, 0.7308], ["Si", 0.9049, 0.5654, 0.7755], ["O", 0.5604, 0.2693, 0.6712], ["Ta", 0.4352, 0.0481, 0.7412], ["O", 0.8915, 0.1566, 0.8455], ["O", 0.2768, 0.1458, 0.8613], ["Si", 0.3394, 0.1948, 0.929], ["Si", 0.5538, 0.6866, 0.8776], ["O", 0.9088, 0.1267, 0.7865], ["N", 0.9631, 0.4376, 0.8627], ["Si", 0.9944, 0.7009, 0.6848], ["O", 0.5018, 0.4757, 0.6245], ["O", 0.2549, 0.5881, 0.8288], ["Si", 0.2849, 0.2403, 0.7167], ["Ta", 0.815, 0.7538, 0.7387], ["Ta", 0.1695, 0.3814, 0.9193], ["O", 0.0789, 0.7965, 0.9061], ["Si", 0.6698, 0.8229, 0.8006], ["N", 0.3123, 0.3802, 0.8147], ["O", 0.4877, 0.218, 0.9146], ["O", 0.4907, 0.8805, 0.92], ["O", 0.5347, 0.5209, 0.965], ["N", 0.3415, 0.6105, 0.7103], ["O", 0.7162, 0.8048, 0.8681], ["O", 0.7752, 0.3012, 0.9193], ["O", 0.8747, 0.5647, 0.6666], ["O", 0.626, 0.6646, 0.721], ["O", 0.6392, 0.8343, 0.9647], ["Si", 0.3449, 0.5465, 0.8054], ["O", 0.6656, 0.0542, 0.8818], ["O", 0.3039, 0.1132, 0.7315], ["O", 0.1631, 0.7523, 0.8589], ["O", 0.1621, 0.3596, 0.9611], ["O", 0.9639, 0.4705, 0.9639], ["O", 0.5161, 0.6768, 0.8039], ["O", 0.9727, 0.1478, 0.6723], ["O", 0.4586, 0.7966, 0.6678], ["O", 0.9429, 0.5555, 0.809], ["O", 0.3827, 0.9712, 0.8794], ["O", 0.8598, 0.7112, 0.6232], ["O", 0.8452, 0.817, 0.9217], ["O", 0.7624, 0.2401, 0.8113], ["Si", 0.4645, 0.5505, 0.7099], ["Ta", 0.806, 0.4682, 0.8395], ["N", 0.001, 0.0057, 0.6246], ["O", 0.0586, 0.4478, 0.7265], ["O", 0.1981, 0.0452, 0.9171], ["O", 0.4571, 0.7668, 0.8705], ["O", 0.7136, 0.874, 0.7659], ["Ta", 0.2673, 0.6242, 0.6708], ["Si", 0.8609, 0.0366, 0.7563], ["Si", 0.8481, 0.4274, 0.6477], ["O", 0.6524, 0.8613, 0.6256], ["O", 0.1486, 0.6988, 0.6847], ["O", 0.7067, 0.3568, 0.6258], ["O", 0.6786, 0.3298, 0.9671], ["N", 0.819, 0.6599, 0.7702], ["N", 0.529, 0.1412, 0.7736], ["Si", 0.6501, 0.3381, 0.9046], ["O", 0.1974, 0.3848, 0.8728], ["O", 0.6389, 0.3808, 0.813], ["O", 0.6519, 0.0582, 0.6648], ["O", 0.6649, 0.9614, 0.8143], ["Ta", 0.004, 0.2789, 0.7049], ["Ta", 0.165, 0.5806, 0.8643], ["Ta", 0.4384, 0.3311, 0.6552], ["O", 0.8493, 0.6929, 0.9655], ["O", 0.3143, 0.3265, 0.9178], ["O", 0.2977, 0.6343, 0.6275], ["O", 0.8057, 0.8235, 0.8163]]}, "structure_after_r2scan": {"lattice_angstrom": [[9.228, 5.328, 0.0], [-9.228, 5.328, 0.0], [0.0, 0.0, 46.481]], "sites_fractional": [["Si", 0.9957, 0.4951, 0.59], ["Si", 0.1637, 0.8333, 0.5886], ["Si", 0.9994, 0.9992, 0.5872], ["Si", 0.163, 0.3259, 0.5897], ["Si", 0.3237, 0.6558, 0.5921], ["Si", 0.3355, 0.1671, 0.5895], ["Si", 0.498, 0.4942, 0.59], ["Si", 0.6618, 0.8333, 0.5901], ["Si", 0.4944, 0.9921, 0.5896], ["Si", 0.6705, 0.3365, 0.5901], ["Si", 0.8348, 0.6717, 0.5887], ["Si", 0.8358, 0.1635, 0.5888], ["C", 0.163, 0.6637, 0.5774], ["C", 0.3327, 0.9988, 0.5763], ["C", 0.1683, 0.1651, 0.5752], ["C", 0.3305, 0.4949, 0.5773], ["C", 0.4927, 0.8254, 0.5764], ["C", 0.5031, 0.3319, 0.5758], ["C", 0.6637, 0.6658, 0.5773], ["C", 0.83, 0.9963, 0.5751], ["C", 0.6659, 0.1647, 0.5781], ["C", 0.8336, 0.5018, 0.5763], ["C", 0.9997, 0.8337, 0.574], ["C", 0.9998, 0.3326, 0.5757], ["Si", 0.1661, 0.6659, 0.536], ["Si", 0.3332, 0.9999, 0.5355], ["Si", 0.1674, 0.1666, 0.5351], ["Si", 0.3327, 0.4992, 0.5361], ["Si", 0.498, 0.8309, 0.5358], ["Si", 0.5009, 0.3331, 0.5355], ["Si", 0.6659, 0.6667, 0.5359], ["Si", 0.8323, 0.999, 0.535], ["Si", 0.6664, 0.1664, 0.5361], ["Si", 0.8334, 0.5004, 0.5355], ["Si", 1.0, 0.8336, 0.5345], ["Si", 0.0003, 0.3335, 0.5354], ["C", 0.1667, 0.5, 0.522], ["C", 0.3333, 0.8333, 0.522], ["C", 0.1667, 1.0, 0.522], ["C", 0.3333, 0.3333, 0.522], ["C", 0.5, 0.6667, 0.522], ["C", 0.5, 0.1667, 0.522], ["C", 0.6667, 0.5, 0.522], ["C", 0.8333, 0.8333, 0.522], ["C", 0.6667, 1.0, 0.522], ["C", 0.8333, 0.3333, 0.522], ["C", 0.0, 0.6667, 0.522], ["C", 0.0, 0.1667, 0.522], ["Si", 0.1667, 0.5, 0.4812], ["Si", 0.3333, 0.8333, 0.4812], ["Si", 0.1667, 1.0, 0.4812], ["Si", 0.3333, 0.3333, 0.4812], ["Si", 0.5, 0.6667, 0.4812], ["Si", 0.5, 0.1667, 0.4812], ["Si", 0.6667, 0.5, 0.4812], ["Si", 0.8333, 0.8333, 0.4812], ["Si", 0.6667, 1.0, 0.4812], ["Si", 0.8333, 0.3333, 0.4812], ["Si", 0.0, 0.6667, 0.4812], ["Si", 0.0, 0.1667, 0.4812], ["C", 0.1667, 0.6667, 0.4677], ["C", 0.3333, 0.0, 0.4677], ["C", 0.1667, 0.1667, 0.4677], ["C", 0.3333, 0.5, 0.4677], ["C", 0.5, 0.8333, 0.4677], ["C", 0.5, 0.3333, 0.4677], ["C", 0.6667, 0.6667, 0.4677], ["C", 0.8333, 0.0, 0.4677], ["C", 0.6667, 0.1667, 0.4677], ["C", 0.8333, 0.5, 0.4677], ["C", 0.0, 0.8333, 0.4677], ["C", 0.0, 0.3333, 0.4677], ["Si", 0.1667, 0.6667, 0.4271], ["Si", 0.3333, 0.0, 0.4271], ["Si", 0.1667, 0.1667, 0.4271], ["Si", 0.3333, 0.5, 0.4271], ["Si", 0.5, 0.8333, 0.4271], ["Si", 0.5, 0.3333, 0.4271], ["Si", 0.6667, 0.6667, 0.4271], ["Si", 0.8333, 0.0, 0.4271], ["Si", 0.6667, 0.1667, 0.4271], ["Si", 0.8333, 0.5, 0.4271], ["Si", 0.0, 0.8333, 0.4271], ["Si", 0.0, 0.3333, 0.4271], ["C", 1.0, 0.5, 0.4136], ["C", 0.1667, 0.8333, 0.4136], ["C", 0.0, 0.0, 0.4136], ["C", 0.1667, 0.3333, 0.4136], ["C", 0.3333, 0.6667, 0.4136], ["C", 0.3333, 0.1667, 0.4136], ["C", 0.5, 0.5, 0.4136], ["C", 0.6667, 0.8333, 0.4136], ["C", 0.5, 1.0, 0.4136], ["C", 0.6667, 0.3333, 0.4136], ["C", 0.8333, 0.6667, 0.4136], ["C", 0.8333, 0.1667, 0.4136], ["Si", 1.0, 0.5, 0.3729], ["Si", 0.1667, 0.8333, 0.3729], ["Si", 0.0, 0.0, 0.3729], ["Si", 0.1667, 0.3333, 0.3729], ["Si", 0.3333, 0.6667, 0.3729], ["Si", 0.3333, 0.1667, 0.3729], ["Si", 0.5, 0.5, 0.3729], ["Si", 0.6667, 0.8333, 0.3729], ["Si", 0.5, 1.0, 0.3729], ["Si", 0.6667, 0.3333, 0.3729], ["Si", 0.8333, 0.6667, 0.3729], ["Si", 0.8333, 0.1667, 0.3729], ["C", 0.1667, 0.6667, 0.3593], ["C", 0.3333, 0.0, 0.3593], ["C", 0.1667, 0.1667, 0.3593], ["C", 0.3333, 0.5, 0.3593], ["C", 0.5, 0.8333, 0.3593], ["C", 0.5, 0.3333, 0.3593], ["C", 0.6667, 0.6667, 0.3593], ["C", 0.8333, 0.0, 0.3593], ["C", 0.6667, 0.1667, 0.3593], ["C", 0.8333, 0.5, 0.3593], ["C", 0.0, 0.8333, 0.3593], ["C", 0.0, 0.3333, 0.3593], ["H", 0.1667, 0.6667, 0.3363], ["H", 0.3333, 0.0, 0.3363], ["H", 0.1667, 0.1667, 0.3363], ["H", 0.3333, 0.5, 0.3363], ["H", 0.5, 0.8333, 0.3363], ["H", 0.5, 0.3333, 0.3363], ["H", 0.6667, 0.6667, 0.3363], ["H", 0.8333, 0.0, 0.3363], ["H", 0.6667, 0.1667, 0.3363], ["H", 0.8333, 0.5, 0.3363], ["H", 0.0, 0.8333, 0.3363], ["H", 0.0, 0.3333, 0.3363], ["Si", 0.9956, 0.4973, 0.9995], ["Si", 0.1642, 0.8328, 0.0002], ["Si", 0.0043, 0.0028, 0.9992], ["Si", 0.1671, 0.3383, 0.9972], ["Si", 0.3355, 0.6704, 0.0002], ["Si", 0.335, 0.1696, 0.9988], ["Si", 0.5061, 0.5039, 0.9995], ["Si", 0.6639, 0.8342, 0.0004], ["Si", 0.5008, 0.001, 0.0022], ["Si", 0.666, 0.3335, 0.0021], ["Si", 0.8374, 0.6716, 0.001], ["Si", 0.8326, 0.1673, 0.0009], ["C", 0.1648, 0.6646, 0.0123], ["C", 0.3325, 0.0017, 0.0129], ["C", 0.1689, 0.1721, 0.0119], ["C", 0.3352, 0.5017, 0.0117], ["C", 0.4999, 0.834, 0.0153], ["C", 0.4997, 0.3344, 0.0133], ["C", 0.6694, 0.6706, 0.0137], ["C", 0.8343, 0.0006, 0.0122], ["C", 0.6668, 0.1672, 0.015], ["C", 0.8336, 0.5025, 0.014], ["C", 0.0018, 0.8369, 0.0145], ["C", 0.0015, 0.3344, 0.0132], ["Si", 0.1658, 0.6657, 0.0537], ["Si", 0.3327, 0.0004, 0.0539], ["Si", 0.1671, 0.1681, 0.0533], ["Si", 0.3334, 0.4998, 0.0534], ["Si", 0.5, 0.833, 0.0549], ["Si", 0.4995, 0.3333, 0.0541], ["Si", 0.6671, 0.6675, 0.0542], ["Si", 0.8335, 0.9998, 0.0537], ["Si", 0.6666, 0.1665, 0.0549], ["Si", 0.8337, 0.5007, 0.0544], ["Si", 0.0002, 0.8341, 0.0544], ["Si", 0.0008, 0.3336, 0.0539], ["C", 0.1667, 0.5, 0.0676], ["C", 0.3333, 0.8333, 0.0676], ["C", 0.1667, 1.0, 0.0676], ["C", 0.3333, 0.3333, 0.0676], ["C", 0.5, 0.6667, 0.0676], ["C", 0.5, 0.1667, 0.0676], ["C", 0.6667, 0.5, 0.0676], ["C", 0.8333, 0.8333, 0.0676], ["C", 0.6667, 1.0, 0.0676], ["C", 0.8333, 0.3333, 0.0676], ["C", 0.0, 0.6667, 0.0676], ["C", 0.0, 0.1667, 0.0676], ["Si", 0.1667, 0.5, 0.1083], ["Si", 0.3333, 0.8333, 0.1083], ["Si", 0.1667, 1.0, 0.1083], ["Si", 0.3333, 0.3333, 0.1083], ["Si", 0.5, 0.6667, 0.1083], ["Si", 0.5, 0.1667, 0.1083], ["Si", 0.6667, 0.5, 0.1083], ["Si", 0.8333, 0.8333, 0.1083], ["Si", 0.6667, 1.0, 0.1083], ["Si", 0.8333, 0.3333, 0.1083], ["Si", 0.0, 0.6667, 0.1083], ["Si", 0.0, 0.1667, 0.1083], ["C", 0.1667, 0.6667, 0.1219], ["C", 0.3333, 0.0, 0.1219], ["C", 0.1667, 0.1667, 0.1219], ["C", 0.3333, 0.5, 0.1219], ["C", 0.5, 0.8333, 0.1219], ["C", 0.5, 0.3333, 0.1219], ["C", 0.6667, 0.6667, 0.1219], ["C", 0.8333, 0.0, 0.1219], ["C", 0.6667, 0.1667, 0.1219], ["C", 0.8333, 0.5, 0.1219], ["C", 0.0, 0.8333, 0.1219], ["C", 0.0, 0.3333, 0.1219], ["Si", 0.1667, 0.6667, 0.1625], ["Si", 0.3333, 0.0, 0.1625], ["Si", 0.1667, 0.1667, 0.1625], ["Si", 0.3333, 0.5, 0.1625], ["Si", 0.5, 0.8333, 0.1625], ["Si", 0.5, 0.3333, 0.1625], ["Si", 0.6667, 0.6667, 0.1625], ["Si", 0.8333, 0.0, 0.1625], ["Si", 0.6667, 0.1667, 0.1625], ["Si", 0.8333, 0.5, 0.1625], ["Si", 0.0, 0.8333, 0.1625], ["Si", 0.0, 0.3333, 0.1625], ["C", 1.0, 0.5, 0.1759], ["C", 0.1667, 0.8333, 0.1759], ["C", 0.0, 0.0, 0.1759], ["C", 0.1667, 0.3333, 0.1759], ["C", 0.3333, 0.6667, 0.1759], ["C", 0.3333, 0.1667, 0.1759], ["C", 0.5, 0.5, 0.1759], ["C", 0.6667, 0.8333, 0.1759], ["C", 0.5, 1.0, 0.1759], ["C", 0.6667, 0.3333, 0.1759], ["C", 0.8333, 0.6667, 0.1759], ["C", 0.8333, 0.1667, 0.1759], ["Si", 1.0, 0.5, 0.2167], ["Si", 0.1667, 0.8333, 0.2167], ["Si", 0.0, 0.0, 0.2167], ["Si", 0.1667, 0.3333, 0.2167], ["Si", 0.3333, 0.6667, 0.2167], ["Si", 0.3333, 0.1667, 0.2167], ["Si", 0.5, 0.5, 0.2167], ["Si", 0.6667, 0.8333, 0.2167], ["Si", 0.5, 1.0, 0.2167], ["Si", 0.6667, 0.3333, 0.2167], ["Si", 0.8333, 0.6667, 0.2167], ["Si", 0.8333, 0.1667, 0.2167], ["C", 0.1667, 0.6667, 0.2302], ["C", 0.3333, 0.0, 0.2302], ["C", 0.1667, 0.1667, 0.2302], ["C", 0.3333, 0.5, 0.2302], ["C", 0.5, 0.8333, 0.2302], ["C", 0.5, 0.3333, 0.2302], ["C", 0.6667, 0.6667, 0.2302], ["C", 0.8333, 0.0, 0.2302], ["C", 0.6667, 0.1667, 0.2302], ["C", 0.8333, 0.5, 0.2302], ["C", 0.0, 0.8333, 0.2302], ["C", 0.0, 0.3333, 0.2302], ["H", 0.1667, 0.6667, 0.2533], ["H", 0.3333, 0.0, 0.2533], ["H", 0.1667, 0.1667, 0.2533], ["H", 0.3333, 0.5, 0.2533], ["H", 0.5, 0.8333, 0.2533], ["H", 0.5, 0.3333, 0.2533], ["H", 0.6667, 0.6667, 0.2533], ["H", 0.8333, 0.0, 0.2533], ["H", 0.6667, 0.1667, 0.2533], ["H", 0.8333, 0.5, 0.2533], ["H", 0.0, 0.8333, 0.2533], ["H", 0.0, 0.3333, 0.2533], ["O", 0.1432, 0.8417, 0.6233], ["O", 0.2976, 0.2266, 0.6798], ["O", 0.4917, 0.5137, 0.864], ["O", 0.1442, 0.2152, 0.723], ["O", 0.8265, 0.1827, 0.9657], ["O", 0.9796, 0.2315, 0.9086], ["Si", 0.0038, 0.8507, 0.6361], ["O", 0.3554, 0.6959, 0.9651], ["O", 0.346, 0.8249, 0.7428], ["O", 0.0177, 0.0022, 0.9643], ["Si", 0.8404, 0.7732, 0.8492], ["N", 0.6905, 0.4926, 0.9139], ["Ta", 0.846, 0.2212, 0.879], ["O", 0.0702, 0.6159, 0.7597], ["N", 0.8084, 0.6051, 0.8533], ["Si", 0.8115, 0.1024, 0.8158], ["Si", 0.5608, 0.9033, 0.6454], ["O", 0.8599, 0.1588, 0.6235], ["Si", 0.8166, 0.3202, 0.9536], ["Ta", 0.1848, 0.9216, 0.8764], ["Ta", 0.0221, 0.856, 0.939], ["O", 0.961, 0.9461, 0.7477], ["O", 0.7953, 0.373, 0.7659], ["O", 0.8185, 0.3035, 0.6737], ["O", 0.6885, 0.294, 0.872], ["O", 0.9744, 0.4737, 0.6256], ["O", 0.1392, 0.2912, 0.6245], ["O", 0.6036, 0.1179, 0.7143], ["O", 0.4199, 0.3875, 0.7274], ["Si", 0.6532, 0.1701, 0.6815], ["O", 0.1983, 0.5496, 0.9069], ["O", 0.1451, 0.8249, 0.9655], ["O", 0.3539, 0.183, 0.6245], ["O", 0.543, 0.6532, 0.9123], ["O", 0.9389, 0.6949, 0.7164], ["O", 0.5078, 0.4971, 0.6777], ["Ta", 0.6764, 0.6264, 0.9351], ["Si", 0.6702, 0.2656, 0.7888], ["Si", 0.4992, 0.9099, 0.8864], ["O", 0.482, 0.9672, 0.6244], ["O", 0.343, 0.1771, 0.9636], ["O", 0.0162, 0.8391, 0.6702], ["Si", 0.9957, 0.1485, 0.6383], ["O", 0.5057, 0.9861, 0.9674], ["Ta", 0.3278, 0.3285, 0.8536], ["O", 0.0081, 0.8889, 0.8582], ["O", 0.2943, 0.545, 0.7731], ["O", 0.1354, 0.4124, 0.675], ["Si", 0.4964, 0.8425, 0.9527], ["Ta", 0.2315, 0.6104, 0.7427], ["O", 0.8632, 0.1189, 0.7323], ["Si", 0.9122, 0.5421, 0.7755], ["O", 0.5508, 0.2347, 0.6717], ["Ta", 0.4455, 0.0321, 0.7404], ["O", 0.8927, 0.1403, 0.847], ["O", 0.2739, 0.1297, 0.862], ["Si", 0.3402, 0.1846, 0.929], ["Si", 0.5552, 0.6741, 0.8776], ["O", 0.9124, 0.1105, 0.7886], ["N", 0.9614, 0.4197, 0.8628], ["Si", 0.9939, 0.6913, 0.6849], ["O", 0.4922, 0.4718, 0.6245], ["O", 0.254, 0.5743, 0.8283], ["Si", 0.2999, 0.2314, 0.7151], ["Ta", 0.8235, 0.7401, 0.7408], ["Ta", 0.1699, 0.3712, 0.9193], ["O", 0.0794, 0.7866, 0.9069], ["Si", 0.6715, 0.8074, 0.8015], ["N", 0.3143, 0.3669, 0.8159], ["O", 0.4888, 0.207, 0.9148], ["O", 0.4854, 0.8669, 0.9198], ["O", 0.5336, 0.5151, 0.9651], ["N", 0.3488, 0.5941, 0.7092], ["O", 0.7183, 0.7884, 0.868], ["O", 0.7779, 0.2953, 0.9194], ["O", 0.8675, 0.5556, 0.6676], ["O", 0.635, 0.6566, 0.7231], ["O", 0.6378, 0.8292, 0.9646], ["Si", 0.3473, 0.5324, 0.806], ["O", 0.6656, 0.0401, 0.8825], ["O", 0.3215, 0.1025, 0.728], ["O", 0.1617, 0.7363, 0.8597], ["O", 0.1637, 0.3541, 0.9612], ["O", 0.9636, 0.4673, 0.964], ["O", 0.5187, 0.661, 0.8051], ["O", 0.9732, 0.137, 0.6724], ["O", 0.457, 0.7806, 0.6674], ["O", 0.9472, 0.5328, 0.8093], ["O", 0.3834, 0.9583, 0.8787], ["O", 0.8594, 0.7054, 0.6233], ["O", 0.8446, 0.8071, 0.9216], ["O", 0.7608, 0.2207, 0.8124], ["Si", 0.4789, 0.5419, 0.7098], ["Ta", 0.8046, 0.4493, 0.8389], ["N", 0.9994, 0.9996, 0.6247], ["O", 0.0683, 0.4297, 0.7267], ["O", 0.1991, 0.0348, 0.9173], ["O", 0.4596, 0.7549, 0.8702], ["O", 0.7178, 0.8598, 0.7671], ["Ta", 0.2643, 0.6095, 0.6698], ["Si", 0.8696, 0.0206, 0.7585], ["Si", 0.8398, 0.421, 0.6478], ["O", 0.651, 0.8494, 0.6253], ["O", 0.1443, 0.6822, 0.6839], ["O", 0.6936, 0.3604, 0.6266], ["O", 0.6791, 0.3259, 0.967], ["N", 0.8261, 0.6371, 0.7706], ["N", 0.531, 0.1201, 0.7737], ["Si", 0.6507, 0.3283, 0.9045], ["O", 0.1983, 0.3744, 0.8728], ["O", 0.6403, 0.3638, 0.812], ["O", 0.6575, 0.0394, 0.6659], ["O", 0.6659, 0.9442, 0.8157], ["Ta", 0.0144, 0.2595, 0.7062], ["Ta", 0.1631, 0.564, 0.864], ["Ta", 0.4558, 0.3266, 0.6543], ["O", 0.8488, 0.686, 0.9656], ["O", 0.3145, 0.3152, 0.9173], ["O", 0.2911, 0.6256, 0.6269], ["O", 0.808, 0.8066, 0.8164]]}, "definitions": "The barrier for holes is the channel's valence edge less the insulator's, and that for electrons is the insulator's conduction edge less the channel's. By our own rule, the glass's valence edge passes over one filled level for every 20 anions, which in oxides usually puts it 0.2 to 0.7 eV under the highest, and with nitrogen can put it further. Its conduction edge passes over up to as many empty levels that are spread over fewer than ten atoms.", "run_times": ["r²SCAN and HSE06 on the channel's crystal (8 atoms): 8 s on 16 vCPUs (Intel Xeon).", "melt, quench and vibrations of the glass with PET-MAD, 6 runs (108 atoms): 1,920 to 2,164 s each on 4 vCPUs (AMD EPYC).", "r²SCAN relaxation of the glass in the DFT code, 6 runs (108 atoms): 183 to 544 s each on 16 vCPUs (AMD EPYC, Intel Xeon).", "levels of the glass in the DFT code, once with HSE06 and twice with dielectric-dependent PBE0, 6 runs (108 atoms): 189 to 518 s each on 16 vCPUs (AMD EPYC, Intel Xeon).", "melt and quench of the insulator on the channel with PET-MAD, 10 runs (288 atoms): 819 to 2,105 s each on 16 vCPUs (AMD EPYC, Intel Xeon).", "r²SCAN relaxation of the stack in the DFT code, 10 runs (384 atoms): 202 to 443 s each on 16 vCPUs (AMD EPYC, Intel Xeon)."]}